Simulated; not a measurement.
{"formula": "C20H20I2N8", "space_group": "P-1", "property": "refractive index and optical absorption", "method": {"name": "r²SCAN+rVV10 by independent particles, moved to HSE06's gap, without excitons, local fields, phonons or spin–orbit coupling", "program": "dft", "known_error": "In our tests on three crystals of molecules or rare-gas atoms the refractive index was 6 to 9% too high, partly because their relaxed cells are denser than the measured ones."}, "notes": ["Local fields, which are strong in a molecule or a molecular ion, would lower the index most along its bonds, and can halve the birefringence. If p, d or f levels of I form a band edge, spin–orbit coupling mixes them, which can brighten a weak or forbidden transition, though not one that parity forbids, and can shrink the spread between polarisations.", "The onsets rest on HSE06's gap, which is too narrow in such crystals, and leave out excitons, which lower a real edge and so take back much of that error, or reverse it. In our two tests, that gap lay 0.3 and 0.4 eV above the measured edge of absorption.", "Coordinates of k are in the reciprocal axes of the conventional cell.", "The remaining notes are on the crystal's structure and ground state.", "In a crystal of molecules, the gap in r²SCAN+rVV10 was typically 35 to 45% narrower than by G₀W₀ in our tests."], "values": {"refractive_index_at_long_wavelengths": 1.87, "electronic_permittivity": 3.49, "refractive_index_at_589_nm": 1.94, "refractive_index_at_589_nm_by_polarisation": {"at 45° from a": 1.67, "at 36° from b": 1.76, "at 49° from a": 2.33}, "birefringence_at_long_wavelengths": 0.567, "birefringence_at_589_nm": 0.657, "abbe_number": 15, "onset_of_direct_absorption_at_1_per_μm_eV": 3.58, "onset_above_band_gap_eV": 0.06, "onset_of_direct_absorption_at_10_per_μm_eV": 4.23, "direct_absorption_at_589_nm_per_μm": 0, "efficiency_of_an_ideal_solar_cell_0.5_μm_thick_by_direct_absorption_percent": 0.9}, "structure": {"cell": {"a": 5.624, "b": 6.144, "c": 16.104, "alpha": 97.1, "beta": 89.76, "gamma": 102.57}, "sites": [["C", "2i", 0.0245, 0.0823, 0.0821], ["C", "2i", 0.0513, 0.167, 0.1734], ["C", "2i", 0.1089, 0.5178, 0.652], ["C", "2i", 0.1226, 0.5955, 0.3801], ["C", "2i", 0.1184, 0.8359, 0.9728], ["C", "2i", 0.1646, 0.2937, 0.4442], ["C", "2i", 0.1898, 0.7346, 0.6293], ["C", "2i", 0.2489, 0.4223, 0.7038], ["C", "2i", 0.2503, 0.6551, 0.9433], ["C", "2i", 0.3694, 0.343, 0.7496], ["H", "2i", 0.0058, 0.9722, 0.7896], ["H", "2i", 0.0567, 0.7086, 0.8091], ["H", "2i", 0.1276, 0.5078, 0.91], ["H", "2i", 0.1974, 0.7667, 0.3676], ["H", "2i", 0.2416, 0.2436, 0.1908], ["H", "2i", 0.2189, 0.0641, 0.5185], ["H", "2i", 0.3689, 0.8336, 0.65], ["H", "2i", 0.3352, 0.6039, 0.9961], ["H", "2i", 0.3923, 0.7138, 0.8995], ["H", "2i", 0.4556, 0.3028, 0.5188], ["N", "2i", 0.0584, 0.8282, 0.5824], ["N", "2i", 0.1401, 0.9205, 0.0536], ["N", "2i", 0.2576, 0.5051, 0.4268], ["N", "2i", 0.3032, 0.1991, 0.4897], ["I", "2i", 0.4273, 0.7744, 0.1716]], "relaxed_in": "r²SCAN+rVV10", "starting_structure": "a measured one from the Crystallography Open Database"}, "ground_state": {"method": "r²SCAN+rVV10", "program": "dft", "energy_above_hull_meV_per_atom": 294, "magnetic_order": "none"}, "notes_on_the_results": {"notes": ["Every transition is moved up by 0.84 eV, which makes the least direct gap 3.58 eV, as in HSE06. The band gap in HSE06 is 3.52 eV, and without phonons nothing is absorbed between the two.", "The transition across r²SCAN+rVV10's least direct gap, at the zone-boundary point k = (0, 0, 0.5), is weak: its Kane energy 2|p|²/m is 0.09 eV, as a mean over polarisations. The first transition at that point whose mean Kane energy is 1 eV or more lies 1.02 eV higher.", "Some polarisation reaches 1 per μm at 3.58 eV, and at 3.67 eV all of them do, a spread of 0.08 eV. The first polarisation lies at 38° from c and the last at 39° from b, 83° apart.", "Up to 11 eV, the mean ε₂, smoothed by 0.1 eV, has 5 peaks, of which the lowest in energy and the most prominent are 0.74 at 3.8 eV, 9.2 at 4.6 eV, 4.5 at 6.7 eV and 3.6 at 7.8 eV."]}, "run_times": {"this_property": ["HSE06 single point with band energies (50 atoms, 18 k-points, bands at 6 k-points): 40 s on 32 vCPUs (Intel Xeon).", "r²SCAN+rVV10 single point with independent-particle optics (50 atoms, 32 k-points, 16-point k-mesh for the optics, 214 bands, k·p interpolation between the k-points): 49 s on 16 vCPUs (Intel Xeon).", "r²SCAN+rVV10 single point with independent-particle optics (50 atoms, 32 k-points, 1 k-point for the optics, 72 empty bands): 24 s on 16 vCPUs (Intel Xeon).", "Together these used 41 vCPU-minutes."]}}